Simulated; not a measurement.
{"formula": "BaCoTeO6", "space_group": "C2", "property": "lattice thermal conductivity", "of": {"temperature_K": 600}, "method": {"name": "the phonons' Boltzmann equation with three-phonon, four-phonon and isotope scattering but none by spins, and wave-like tunnelling between branches, on forces from r²SCAN+U", "program": "The DFT code, phono3py 4.13 and FourPhonon 1.3, with our own scripts for the force constants", "known_error": "In our test of r²SCAN near 300 K on 44 crystals that are bonded in three dimensions, it lay typically 13% above single crystals' measured values and 50% above polycrystals', and one in ten was off by a factor of 2. None of those was a metal or a magnet, or held hydrogen."}, "notes": ["The crystal is taken as perfectly ordered, and any mixing of its elements on one kind of site, as in a solid solution, would usually lower the conductivity, and greatly if their masses differ widely.", "The conductivity is a mean over directions, for the perfect lattice as it is at 0 K, whether or not that survives to this temperature.", "The force constants were fitted to the forces in 78 randomly displaced supercells, with Born charges found by perturbation theory with PBEsol+U, on the crystal as relaxed in that, with a U of 3.32 eV on Co.", "The forces are those of the antiferromagnetic state that was calculated, at 0 K. Heat that the spins carry is left out, and so is their scattering of phonons. That scattering would lower the lattice's part, above all where the spins are disordered. In our test at 300 K, MnF₂, MnO and MnTe, and NiO and Fe₂O₃ with a U, came out at 0.7 to 1.4 times their measured conductivities, but Cr₂O₃ at 3.4 times.", "The strongest bonds set the cubic forces' share, which says little of a loosely held atom.", "The carriers' medians are weighted by the heat that each mode carries, and that of the free path needn't be the product of the other two. These medians follow whichever modes still carry the heat, so more scattering can raise them.", "Branches are counted from the lowest at each wavevector.", "The phonons' mesh has 990 wavevectors, and a listed mode's share of the heat is that of all its equivalent wavevectors together. The modes nearest Γ also stand for the longer waves that the mesh misses, so their shares, and those of the lowest frequencies, depend on the mesh.", "Tunnelling between branches is in the conductivity, and is left out of the shares of the heat and of the medians.", "An element's sites are numbered in the order in which the structure lists them.", "The heat capacity and the diffusivity too are the vibrations' alone.", "Wavevectors q are in the reciprocal axes of the conventional cell.", "The values leave out spin–orbit coupling.", "The remaining notes are on the crystal's structure and ground state.", "The crystal's structure is within 0.1 Å of space group P312.", "In our tests on oxides, the gap in r²SCAN with a U missed measured ones by 0.5 eV on average, and was about as often too wide as too narrow.", "r²SCAN+U can choose the wrong magnetic order, or give one to a crystal that really has none.", "With a U, an order of the d orbitals can distort a crystal far more than it really does."], "caution": "Some of these results are doubtful; see the notes after them.", "values": {"conductivity_W_per_m_K": 3.0, "conductivity_by_axis_W_per_m_K": {"a": 3.8, "b": 3.2, "c": 2.1}, "isotopically_pure_conductivity_W_per_m_K": 3.0, "conductivity_in_100_nm_grains_W_per_m_K": 2.5, "conductivity_by_axis_within_one_100_nm_grain_W_per_m_K": {"a": 3.2, "b": 2.7, "c": 1.5}, "frequency_below_which_heat_is_carried_in_100_nm_grains_cm-1": {"50%": 69, "90%": 259}, "percent_of_heat_by_the_lowest_three_branches_in_100_nm_grains": 65, "lattice_thermal_diffusivity_mm2_per_s": 1.1, "isochoric_heat_capacity_MJ_per_m3_K": 2.64, "heat_carriers": {"median_free_path_nm": 11, "median_speed_km_per_s": 2.7, "median_lifetime_ps": 4.8, "percent_of_heat_capacity_that_carries_half_the_heat": 1.5}, "frequency_below_which_heat_is_carried_cm-1": {"50%": 62, "90%": 191}, "percent_of_heat_by_frequency_cm-1": {"0 to 50": 34, "50 to 100": 40, "100 to 150": 8, "150 to 200": 8, "200 to 250": 1, "250 to 300": 3, "300 to 350": 2, "over 350": 4}, "percent_of_heat_by_branch": {"1": 20, "2": 24, "3": 28, "4": 4, "5": 4, "6": 8, "7 to 27": 13}, "modes_that_carry_the_most_heat": [{"branch": 3, "at": "q = (0, 0, 1/9)", "equivalent_wavevectors": 2, "frequency_cm-1": 32, "speed_km_per_s": 4.9, "lifetime_ps": 36, "percent_of_heat": 3.5}, {"branch": 3, "at": "q = (1/11, 0, 0)", "equivalent_wavevectors": 2, "frequency_cm-1": 38, "speed_km_per_s": 6.0, "lifetime_ps": 23, "percent_of_heat": 3.2}, {"branch": 3, "at": "q = (0, 1/5, 0)", "equivalent_wavevectors": 2, "frequency_cm-1": 47, "speed_km_per_s": 5.8, "lifetime_ps": 18, "percent_of_heat": 3.1}, {"branch": 3, "at": "q = (1/11, 1/5, 0)", "equivalent_wavevectors": 4, "frequency_cm-1": 58, "speed_km_per_s": 5.2, "lifetime_ps": 11, "percent_of_heat": 2.4}, {"branch": 3, "at": "q = (0, 1/5, 1/9)", "equivalent_wavevectors": 4, "frequency_cm-1": 53, "speed_km_per_s": 5.3, "lifetime_ps": 8.3, "percent_of_heat": 1.9}, {"branch": 2, "at": "q = (1/11, 0, 1/9)", "equivalent_wavevectors": 2, "frequency_cm-1": 27, "speed_km_per_s": 3.1, "lifetime_ps": 55, "percent_of_heat": 1.9}, {"branch": 2, "at": "q = (0, 1/5, 1/9)", "equivalent_wavevectors": 4, "frequency_cm-1": 30, "speed_km_per_s": 3.0, "lifetime_ps": 16, "percent_of_heat": 1.1}, {"branch": 3, "at": "q = (1/11, 1/5, −1/9)", "equivalent_wavevectors": 4, "frequency_cm-1": 67, "speed_km_per_s": 5.0, "lifetime_ps": 6.5, "percent_of_heat": 1.1}], "heat_capacity_weighted_anharmonic_linewidth_percent_of_frequency": 3.5, "cubic_forces_at_classical_thermal_displacements_percent_of_harmonic": 21, "four_phonon_percent_of_heat_carrying_phonons_scattering": 10, "tunnelling_percent_of_conductivity": 11}, "structure": {"cell": {"a": 5.086, "b": 8.734, "c": 5.837, "beta": 90.56}, "sites": [["Ba", "2a", 0, 0, 0], ["Co", "2b", 0, 0.6698, 0.5], ["Te", "2b", 0, 0.3325, 0.5], ["O", "4c", 0.1124, 0.5029, 0.6855], ["O", "4c", 0.1875, 0.8032, 0.685], ["O", "4c", 0.1967, 0.1903, 0.6862]], "relaxed_in": "r²SCAN+U (U = 2.3 eV on Co)", "starting_structure": "a calculated one from the Alexandria database"}, "ground_state": {"method": "r²SCAN+U", "program": "dft", "energy_above_hull_meV_per_atom": 3, "magnetic_order": "antiferromagnetic"}, "notes_on_the_results": {"notes": ["Those differ slightly, which adds to the error of any difference between the runs, and can by itself fail a check.", "The conductivity would be 10% higher without four-phonon scattering, and unchanged in the relaxation-time approximation.", "Our own correction for the longest sound waves, which phono3py's mesh samples poorly, gives 10% of the conductivity.", "The grains' walls are taken to scatter every phonon. The conductivity in grains includes 0.32 W/(m K) of tunnelling, which was calculated again with the walls' scattering added to the modes' widths. The values by axis within one grain include tunnelling.", "Tunnelling isn't calculated again for the mean values without four-phonon scattering and with one isotope of each element, but is held at 0.32 W/(m K).", "By the fitted force constants, the lowest optical mode at Γ is 92 cm⁻¹, moving the atoms mostly along b, with 67% of its kinetic energy on Ba, 15% on Te and 12% on O; and the lowest mode of the waves that double the cell, at q = (1/2, 1/2, 1/2), is 52 cm⁻¹, with 47% of its kinetic energy on Ba, 22% on O (10% on O1) and 22% on Te. A mode can be low because its atoms are heavy, so these shares needn't show which atom is held most loosely.", "A separate calculation of its harmonic spectrum, by frozen waves, found no imaginary mode at its own wavevectors.", "The remaining notes are on the crystal's structure and ground state.", "The crystal's relaxation began in space group P312 with 9 atoms in the primitive cell, and didn't keep that symmetry."]}, "run_times": {"this_property": ["Drawing of randomly displaced supercells: 2 s on 4 vCPUs (AMD EPYC).", "r²SCAN+U single point, 80 runs (spin-polarised): from 21 s (54 atoms, 8 k-points) to 11 min (90 atoms, 18 k-points) on 16 vCPUs, summing to 2.5 h.", "r²SCAN+U single point, with its SCF unconverged, 2 runs (90 atoms, spin-polarised): 15 min (2×2×2 k-mesh) and 16 min (8 k-points) on 16 vCPUs (AMD EPYC).", "r²SCAN+U single point, 2 runs (90 atoms, spin-polarised): 29 min (8 k-points) and 37 min (2×2×2 k-mesh) on 32 vCPUs.", "PBEsol+U single point, 4 runs (18 atoms, spin-polarised): from 16 s (24 k-points, light settings) to 19 s (36 k-points) on 4 vCPUs (AMD EPYC), summing to 68 s.", "PBEsol+U single point (18 atoms, 144 k-points, spin-polarised): 16 s on 16 vCPUs (AMD EPYC).", "PBEsol+U search for the lowest filling of the orbitals, 2 runs (18 atoms, 12 k-points, spin-polarised, light settings): 11 to 53 s each on 4 vCPUs (AMD EPYC).", "PBEsol+U relaxation (18 atoms, 36 k-points, spin-polarised, 9 steps): 25 s on 16 vCPUs (Intel Xeon).", "PBEsol+U single point with band energies, 2 runs (18 atoms, 144 k-points, spin-polarised): 16 s (bands at 5 k-points) and 31 s (bands at 86 k-points) on 16 vCPUs (AMD EPYC).", "PBEsol+U DFPT permittivity and Born charges with their ground state (18 atoms, 96 k-points, further k-points of its own for the field's response, spin-polarised): 73 s on 16 vCPUs (AMD EPYC).", "phono3py and FourPhonon, phonon Boltzmann transport with three-phonon scattering and randomly sampled four-phonon processes, after a fit of force constants to given forces (9 atoms, 990 three-phonon q-points): 5.0 min on 16 vCPUs (Intel Xeon).", "Together these used 86 vCPU-hours."]}}